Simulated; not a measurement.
{"formula": "Sc2MgAu6", "space_group": "C2/m", "property": "Bader charges", "method": {"name": "r²SCAN, with Bader's analysis of the density", "program": "our DFT code", "known_error": "In our tests on over 100 crystals, our DFT code's and VASP's mean charges of an element differed by 0.01 e in the median, and by about 0.3 e at most, in perchlorates, where our DFT code's match a calculation with all the electrons."}, "notes": ["A Bader charge is not an oxidation state: in a salt it's usually smaller, and in an alloy it also counts how the atoms share the space.", "Our own script averages the atoms' charges, and gives any maximum of the density on a bond between two like atoms of a non-metal or metalloid to those atoms.", "Electrons between the atoms, as in an electride, count as an atom's unless the density has a maximum there.", "The values leave out spin–orbit coupling."], "structure": {"cell": {"a": 4.999, "b": 15.069, "c": 5.009, "beta": 119.57}, "sites": [["Sc", "4g", 0, 0.164, 0], ["Mg", "2c", 0, 0, 0.5], ["Au", "4i", 0.3266, 0, 0.1739], ["Au", "8j", 0.1669, 0.3322, 0.3291]], "relaxed_in": "r²SCAN", "starting_structure": "a calculated one from the Alexandria database"}, "values": {"mean_charges_e": {"Sc": 1.69, "Mg": 1.63, "Au": -0.84}, "mean_basin_volumes_Å3": {"Sc": 10.3, "Mg": 5.8, "Au": 22.9}}, "ground_state": {"method": "r²SCAN", "program": "our DFT code", "energy_above_hull_meV_per_atom": 55, "magnetic_order": "none"}, "run_times": {"this_property": ["Our DFT code, r²SCAN single point with Bader charges (9 atoms, 600 k-points): 16 s on 16 vCPUs (AMD EPYC)."]}}